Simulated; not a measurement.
{"reaction": "ZnCl2(NH3) → ZnCl2 + NH3", "what": "Loss of NH3 from amminedichlorozinc as a neutral molecule, in the gas", "ligands": {"NH3": "ammine"}, "about": "Each species is calculated as one uncharged molecule in vacuum, in its lowest form found, whatever its form in a real solid, liquid or vapour. Molecules are chosen to fill series, and some have never been made.", "series": ["Loss of NH3 from MCl2(NH3) as a neutral molecule, in the gas", "Loss of L from ZnCl2L as a neutral molecule, in the gas", "Loss of NH3 from Zn(NH3)Z2 as a neutral molecule, in the gas"], "method": {"program": "The DFT code, in Gaussian basis sets, with all electrons and scalar relativity (X2C).", "structures": "Shapes, conformers and spins were searched with the learned potential OrbMol-v2. The lowest few of each spin were then relaxed in PBE0-D3(BJ), which also gave the harmonic vibrations. That used x2c-TZVPPall on C and H, and the energies' basis on other atoms.", "energies": "Single points on those structures, each with a search for lower electronic states, in x2c-TZVPPall (quadruple zeta from K on) with added diffuse functions, and with no counterpoise correction. Open shells are unrestricted, and so is a singlet where that lowers it. Each species has the spin that is lowest in ωB97M-V, which is the main method. ωB97M(2) is a double hybrid.", "CCSD(T)": "On restricted Hartree–Fock orbitals, in x2c-TZVPPall, plus MP2's change on going to x2c-QZVPPall with added diffuse functions. Hf to Hg instead have cc-pwCVTZ-PP and cc-pwCVQZ-PP, with core potentials. The valence is correlated, with any shells just under it, and the rest is frozen. It isn't extrapolated to a complete basis.", "thermal_terms": "An ideal gas at 1 bar, of rigid rotors with PBE0-D3(BJ)'s unscaled harmonic vibrations. The entropy of modes under about 100 cm⁻¹ is damped by Grimme's formula. Only one conformer counts, so entropies and free energies of floppy molecules are rough. All the methods share these terms, and the spin–orbit shift.", "charges_and_bond_orders": "Intrinsic charges and spin populations come from the DFT code's own form of intrinsic atomic orbitals, and bond orders are Wiberg–Mayer indices in similar orbitals.", "spin_orbit_coupling": "Only degenerate radicals' first-order lowering is counted, from their PBE0 orbitals, or for a free atom from the DFT code's built-in PBE atom."}, "check_against_measurements": "This reaction counts as unchecked, as the check had too few cases like it. On 25 measured binding enthalpies of neutral ligands (mostly CO on transition metals, and amines and ethers on group 13), ωB97M-V is off by a mean of 13 kJ/mol (12%), and misses the marks that were set beforehand.", "check_of_the_search": "Of 139 random reactions that were searched again, with 2.5 times the effort and other random starts, 0 of 263 species and 2 of 32 saddles came out over 4 kJ/mol lower. The largest fall in a barrier was 41 kJ/mol (13%). The reaction enthalpies moved by a mean of 0.1 kJ/mol (0.04%). That leaves out 1 whose repeat hadn't ended.", "products_less_reactants": {"enthalpy_at_298_K_kJ_per_mol": {"ωB97M-V": 82.5, "PBE0-D3(BJ)": 84.4, "r²SCAN-D4": 86.9, "ωB97M(2)": 84.2, "CCSD(T)": 86.6}, "agreement": "The 5 values agree on its sign. They span 4 kJ/mol, or 5% of ωB97M-V's.", "its_parts_kJ_per_mol": {"ωB97M-V electronic energy": 89.8, "spin–orbit shift": 0.0, "PBE0-D3(BJ) zero-point energy": -9.4, "heating to 298 K": 2.1}, "PBE0-D3(BJ)_entropy_at_298_K_J_per_mol_K": 104, "ωB97M-V_Gibbs_energy_at_1_bar_kJ_per_mol": {"298 K": 52, "500 K": 29, "700 K": 7}, "D3(BJ)_dispersion's_part_of_PBE0's_value_kJ_per_mol": 6.8}, "the_broken_bond_in_PBE0-D3(BJ)": {"ligand": "NH3", "distances_Å": {"Zn–N": 2.11}, "bond_order": 0.2, "relaxed_force_constant_N_per_m": 83, "ligand's_intrinsic_charge_e": 0.09, "ligand's_Bader_charge_e": 0.14, "electronic_energy_to_part_the_unrelaxed_fragments_kJ_per_mol": 118, "their_relaxation_afterwards_kJ_per_mol": {"the rest": -26, "the ligand": 0}}, "ceilings_on_the_rate": {"method": "A rough ceiling, as no path was searched: the equilibrium constant, times the rate at which the two products would rejoin if every collision of hard spheres 5 Å across did so, and at most kT/h. A barrier to rejoining, a change of spin or the need to line up makes the real rate lower, perhaps by powers of ten. It's the forward rate alone, in the high-pressure limit, so a small molecule at a reactor's pressure can be far slower, and a surface far faster. The rates aren't checked against measurements, and an error of 10 kJ/mol changes one 8-fold at 300 °C. The methods share their entropies, whose error can be tenfold too, and isn't in the spread.", "200 °C": {"log10_of_the_rate_per_s": {"ωB97M-V": 6.4, "PBE0-D3(BJ)": 6.2, "r²SCAN-D4": 6.0, "ωB97M(2)": 6.3, "CCSD(T)": 6.0}, "spread_across_methods_in_powers_of_ten": 0.5, "in_ωB97M-V": {"set_by": "the products' parting", "ΔH_kJ_per_mol": 81, "log10_of_the_prefactor_of_exp(−ΔH/RT)_per_s": 15.4}}, "300 °C": {"log10_of_the_rate_per_s": {"ωB97M-V": 8.0, "PBE0-D3(BJ)": 7.9, "r²SCAN-D4": 7.6, "ωB97M(2)": 7.9, "CCSD(T)": 7.7}, "spread_across_methods_in_powers_of_ten": 0.4, "in_ωB97M-V": {"set_by": "the products' parting", "ΔH_kJ_per_mol": 81, "log10_of_the_prefactor_of_exp(−ΔH/RT)_per_s": 15.4}}, "400 °C": {"log10_of_the_rate_per_s": {"ωB97M-V": 9.1, "PBE0-D3(BJ)": 9.0, "r²SCAN-D4": 8.8, "ωB97M(2)": 9.0, "CCSD(T)": 8.8}, "spread_across_methods_in_powers_of_ten": 0.3, "in_ωB97M-V": {"set_by": "the products' parting", "ΔH_kJ_per_mol": 80, "log10_of_the_prefactor_of_exp(−ΔH/RT)_per_s": 15.3}}}, "species": [{"species": "ZnCl2(NH3)", "name": "amminedichlorozinc", "formula": "H3Cl2NZn", "spin": "singlet", "starts_relaxed": {"by the learned potential": 40, "by DFT, until clearly higher": 3}, "in_PBE0-D3(BJ)": {"bonds_to_the_centre": [{"ligand": "Cl", "count": 2, "distances_Å": {"Zn–Cl": 2.128}, "bond_order": 0.43, "relaxed_force_constant_N_per_m": 203, "ligand's_intrinsic_charge_e": -0.73}, {"ligand": "NH3", "count": 1, "distances_Å": {"Zn–N": 2.11}, "bond_order": 0.2, "relaxed_force_constant_N_per_m": 83, "ligand's_intrinsic_charge_e": 0.09}], "angles_degrees": {"Cl–Zn–Cl": [149], "Cl–Zn–N": [105, 107]}, "centre's_charge_e": {"intrinsic": 1.37, "Bader": 1.14}, "dipole_moment_D": 6.14, "highest_filled_level_eV": -8.21, "orbital_gap_eV": 6.95, "zero_point_energy_kJ_per_mol": 106.6, "entropy_at_298_K_J_per_mol_K": 363, "strongest_harmonic_infrared_bands_[cm⁻¹,km/mol]": [[444, 71], [593, 61], [1203, 178], [1654, 49], [3620, 81]], "atoms_Å": "Zn 0.000 0.000 0.000; Cl 0.397 -2.038 0.465; Cl -0.169 1.524 -1.471; N -0.409 0.911 1.859; H -0.258 0.248 2.611; H -1.367 1.236 1.910; H 0.186 1.717 2.015"}}, {"species": "ZnCl2", "name": "zinc dichloride", "formula": "Cl2Zn", "spin": "singlet", "starts_relaxed": {"by the learned potential": 8, "by DFT, until clearly higher": 3}, "in_PBE0-D3(BJ)": {"bonds_to_the_centre": [{"ligand": "Cl", "count": 2, "distances_Å": {"Zn–Cl": 2.066}, "bond_order": 0.51, "relaxed_force_constant_N_per_m": 273, "ligand's_intrinsic_charge_e": -0.67}], "angles_degrees": {"Cl–Zn–Cl": [180]}, "centre's_charge_e": {"intrinsic": 1.34, "Bader": 1.11}, "dipole_moment_D": 0.0, "highest_filled_level_eV": -9.17, "orbital_gap_eV": 7.49, "zero_point_energy_kJ_per_mol": 6.6, "entropy_at_298_K_J_per_mol_K": 274, "strongest_harmonic_infrared_bands_[cm⁻¹,km/mol]": [[109, 24], [519, 76]], "atoms_Å": "Zn 0.000 0.000 0.000; Cl 1.932 -0.176 0.710; Cl -1.933 0.175 -0.709"}}, {"species": "NH3", "name": "ammonia", "formula": "H3N", "smiles": "N", "spin": "singlet"}], "run_times": ["search over shapes, conformers and spins, with the learned potential OrbMol-v2, 3 runs (3 to 7 atoms): 10 to 24 s each on 4 vCPUs (AMD EPYC, Intel Xeon).", "PBE0-D3(BJ) relaxations and vibrations, in the DFT code, 3 runs (3 to 7 atoms): 7 to 209 s each on 4 vCPUs (AMD EPYC).", "single points in four functionals, with PBE0's charges and bond orders, in the DFT code, 3 runs (3 to 7 atoms): 15 to 65 s each on 4 vCPUs (AMD EPYC).", "CCSD(T) in a triple-zeta basis, and MP2 in a quadruple-zeta one, in the DFT code (7 atoms): 42 s on 8 vCPUs (AMD EPYC).", "CCSD(T) in a triple-zeta basis, and MP2 in a quadruple-zeta one, in the DFT code, 2 runs (3 to 4 atoms): 3 to 9 s each on 4 vCPUs (AMD EPYC).", "PBE0-D3(BJ) single points of the two unrelaxed fragments, in the DFT code (3 atoms): 9 s on 4 vCPUs (AMD EPYC)."]}